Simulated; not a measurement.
{"step": "AlCl3* → AlCl2* + Cl*", "covered_by": "dmap*, 4 in the cell, or 2.2 a nm²", "abbreviations": {"dmap": "1-dimethylamino-2-propoxide, C5H12NO"}, "face": "θ-CuAl₂(001)", "about": "Part of a network of reactions for the thermal atomic layer deposition of CuAl2 on itself. The slab was cut from the crystal at rev-vdW-DF2's lattice (a = 6.044, c = 4.870 Å), and is 7.1 Å thick, with its lowest 55% of atoms held and Al outermost. In rev-vdW-DF2 it had the lowest surface energy of 29 endings of 9 low-index faces that aren't polar, each in its smallest cell, at chemical potentials midway between those of the film's equilibria with its two neighbouring solids. In rev-vdW-DF2's tests of this slab with Cl, CO and an adatom, a finer k-mesh than the energies' moved an energy of adsorption by up to 0.07 eV (5.8%), a wider cell (where the site was the same) by 0.02 eV (1.8%), and more held layers by 0.10 eV (8.0%), where the percentages are of those energies' mean size. The film is taken to be this form of the crystal, though it may grow in another, or be amorphous.", "method": "Plane-wave PAW DFT in our DFT code. rev-vdW-DF2 made the structures and vibrations, from starts that learned potentials proposed, and r²SCAN+rVV10, optB88-vdW and RPBE are single points on those structures. optB88-vdW is close kin to rev-vdW-DF2, so their agreement shows little. RPBE has no dispersion, so it binds large fragments too weakly, to the slab and to each other. A star marks what is adsorbed. Energies are electronic, with no zero-point energy unless they say so. PET-MAD ran with D3 dispersion. The slab is Al80Cu30, with its lowest 60 atoms held, in a cell of 1.83 nm² by 27.5 Å, with a dipole correction. Its k-mesh is 2×2 shifted for structures and 3×3 for energies, which are extrapolated from a Gaussian smearing of 0.2 eV. Each energy had a search for lower electronic states. rev-vdW-DF2's also tested for a magnet, and the other methods have spin only where it found one. In a bond or a structure the slab's atoms are marked (s) and the layer's (l), and z is from the slab's highest atom under the layer alone. Atoms count as bonded within 1.22 times the sum of their covalent radii plus 0.1 Å, and hollows of different stacking aren't told apart. Wavenumbers are with the slab held still, so by the reduced mass the stretch of a bond to one of its atoms is too low, by up to about half where that atom is much the lighter. The layer is held still too, so the stretch of a heavy atom's bond to one of its light atoms can be several times too low. The layer's copies are spectators, and whatever the equation names is added to them. Every structure has that same count, which stay whole on the slab but are arranged anew, and its energy is taken against the layer alone, as its own search arranged it, which needn't be the lowest way. What is added can squeeze the spectators into the rest of a small cell, which can cost more than on a wide face at this coverage. Only a metal atom that is added, bare or in a complex, may bond to spectators, and not if one of its ligands is their like. Any other bond to one counts as another species, and so as another step. Whether such a layer would form, or last at a process's temperature, isn't tested here. Each reactant and product is at its lowest found, in a cell of its own with the whole layer. But AlCl3* was sought by landing the free molecule, so a lower form may lie behind a barrier. A path may pass through such a form, and the values still count from the given one.", "the_layer_alone_in_rev-vdW-DF2": {"copies_by_their_bonds": {"N to 1 Al; O to 2 Al": 2, "O to 2 Al": 1, "N to 1 Al; O to 1 Al": 1}, "it_rebuilds_the_face": "It moves atoms of the slab by up to about 0.8 Å."}, "search": "The learned potential PET-MAD began 18 scans and 40 guesses with the bonds half made, tried tops in 64 further arrangements of the spectators, and refined the lowest. DFT tried 3 of its lowest paths, and a lower one may exist. Moves between sites, of the spectators too, are taken to be faster than the step.", "known_errors": ["Against 15 barriers of small molecules on Ru, Rh, Ir and NiAl, derived from measurements (three are those of functionals that match molecular beams, one of them RPBE), the mean absolute error was 0.41 eV (46% of the mean size) in rev-vdW-DF2, 0.50 (55%) in r²SCAN+rVV10, 0.35 (39%) in optB88-vdW and 0.16 (18%) in RPBE. On average rev-vdW-DF2 put the 7 from the gas 0.56 eV (77%) too low, the 5 splittings on the surface 0.29 eV (31%) too low and the 3 recombinations 0.28 eV (22%) too high. In rev-vdW-DF2, 29 differences between them of over 0.2 eV (0.87 on average) were 58% off, and 86% had the right sign. So rev-vdW-DF2 missed our pass mark (0.2 eV and 25%, with differences under 50% off and 85% right in sign). RPBE met it. Trends between faces are barely tested. No measured case had a halogen, a precursor or a large ligand, or was on Mo or a silicide.", "In all 26 whole reactions that were checked against tabulated enthalpies (of metal halides, carbonyls and RuO₄), all four methods put the way from the gaseous precursor to the film too far uphill, by a mean 1.6 to 1.9 eV a molecule (47% to 57% of the mean size). Their spread doesn't show this error, and how it's shared among the steps is unknown.", "That check is of clean faces. Among spectators only two values were checked, water's binding among O on Ru and CO's barrier to burning among O on Rh (with 0.44 of a layer, against the measured 0.5), and the mean absolute error was 0.18 eV (20% of the mean size) in rev-vdW-DF2, 0.33 (37%) in r²SCAN+rVV10, 0.18 (21%) in optB88-vdW and 0.27 (30%) in RPBE. These are too few for a pass.", "A lower arrangement may exist. A fragment that is no step's reactant has seldom had such a start.", "Of 161 random states and tops on covered faces, a search twice as long from another seed found one lower by over 0.1 eV for 29 (18%), by 1.12 eV at most, and only a higher one for 25. It found one for 1 of the 2 that had none.", "In 14 random cases with no spin in the narrower cells, VASP's r²SCAN+rVV10 gave the saddles' heights over their two ends within 0.008 eV of this program's on average (1.0% of their mean size), and 0.04 eV at worst."], "outcome": "The top is a saddle that was converged on DFT's forces, with a negative curvature along its mode. DFT relaxations from its two sides gave the structures before and after it. Those could stop at 0.05 eV/Å, so either may be a shelf and no true minimum.", "top_above_the_reactants_eV": {"covered": {"rev-vdW-DF2": 0.56, "r²SCAN+rVV10": 0.58, "optB88-vdW": 0.57, "RPBE": 0.72, "range": "0.16 eV, 26% of their mean size (0.02 eV without RPBE)"}, "clean": {"rev-vdW-DF2": 0.28, "r²SCAN+rVV10": 0.33, "optB88-vdW": 0.28, "RPBE": 0.26}}, "top_above_the_free_molecule_eV": {"covered": {"rev-vdW-DF2": -1.45, "r²SCAN+rVV10": -1.63, "optB88-vdW": -1.61, "RPBE": 0.38, "range": "2.01 eV, 159% of their mean size (0.18 eV without RPBE)", "signs": "differ, but only by RPBE's"}, "clean": {"rev-vdW-DF2": -1.55, "r²SCAN+rVV10": -1.47, "optB88-vdW": -1.64, "RPBE": -0.87}}, "rise_of_the_top_from_the_clean_face_eV": {"rev-vdW-DF2": 0.1, "r²SCAN+rVV10": -0.16, "optB88-vdW": 0.03, "RPBE": 1.25, "range": "1.41 eV, 366% of their mean size (0.26 eV without RPBE)", "signs": "differ"}, "entrance": "PET-MAD pressed the molecule through the layer onto the slab and lifted it off in several ways, and DFT relaxed only the highest point of the lowest one or two, with the height of its centre held and springs that keep its bonds from stretching far, which can raise it. A point whose layer then moved by over 0.8 Å is passed over, so the easiest way in may be lower. It lay 2.4 Å from the slab, and at -0.27 eV against the free molecule in rev-vdW-DF2. So no clear barrier over the gas was seen, but the potential may hide one further in. In rev-vdW-DF2 it takes 0.9 eV/Å to hold it there, so it's on a steep slope, and the top lies elsewhere. The layer moved by up to 0.8 Å in that relaxation, so a point further in may lie higher.", "rates": {"about": "By transition-state theory, at kT/h over the highest in free energy of the top and the two sides, with no tunnelling, diffusion or count of equivalent paths. Where two fragments meet, a constant is per site, and is to be multiplied by both coverages. The adsorbate's atoms vibrate harmonically on a rigid slab, with imaginary modes and those under 50 cm⁻¹ raised to that, which understates the entropy of what is loosely bound. They leave out the layer's own vibrations and the entropy of its arrangements. The products apart have no energy here, so no rise to them is counted.", "°C": [200, 300, 400], "forward": {"rev-vdW-DF2_zero_point_change_to_the_top_eV": -0.01, "rev-vdW-DF2_prefactor_over_the_top_at_300_°C_per_s": "3.1e+12", "log10_rate_constant_per_s": {"rev-vdW-DF2": [6.7, 7.7, 8.4], "r²SCAN+rVV10": [6.5, 7.5, 8.3], "optB88-vdW": [6.5, 7.6, 8.3], "RPBE": [5.0, 6.3, 7.2], "range": [1.7, 1.4, 1.2], "range_without_RPBE": [0.2, 0.2, 0.1]}}, "from_the_gas": {"about": "Of an ideal gas that is trapped at every collision, and then either leaves or takes this step, on 15 sites a nm². It assumes a free way to where the path begins, which may be a ready hole in the layer, so the real chance may be orders of magnitude lower.", "collisions_per_site_and_s_at_10_Pa": [7000.0, 6400.0, 5900.0], "log10_chance_per_collision_if_the_way_in_is_free": {"rev-vdW-DF2": [0.0, 0.0, 0.0], "r²SCAN+rVV10": [0.0, 0.0, 0.0], "optB88-vdW": [0.0, 0.0, 0.0], "RPBE": [-8.6, -7.7, -7.0], "range": [8.6, 7.7, 7.0], "range_without_RPBE": [0.0, 0.0, 0.0]}}}, "in_rev-vdW-DF2": {"apart": {"AlCl3*": "Al to 1 Al; Cl to 1 Al"}, "along_the_path": {"before": {"eV_against_the_top_on_the_structures_mesh": -0.35, "parting_Al1–Cl2_Å": 2.31, "bonded": "Al to 1 Al; Cl to 1 Al (×2)"}, "top": {"eV_against_the_top_on_the_structures_mesh": 0.0, "parting_Al1–Cl2_Å": 3.47, "bonded": "Al to 1 Al; Cl to 1 Al (×2)"}, "after": {"eV_against_the_top_on_the_structures_mesh": -0.12, "parting_Al1–Cl2_Å": 4.22, "bonded": "Al to 2 Al; Cl to 1 Al (×2)"}}, "at_the_top": {"bonds_to_the_slab_Å": {"Al1–Al(s)": [2.49], "Cl2–Al(s)": [2.28], "Cl4–Al(s)": [2.55]}, "own_bonds_Å": {"Al1–Cl3": 2.19, "Al1–Cl4": 2.27}, "bader_charge_e": -1.69, "bader_charges_e": {"Al1": 0.88, "Cl2": -0.85, "Cl3": -0.83, "Cl4": -0.89}, "work_function_eV": {"the_layer_alone": 2.15, "with_it": 2.7}, "wavenumbers_cm-1": "47i 58 76 85 91 102 134 135 191 228 360 451", "to_the_nearest_spectators_Å": ["Cl2–H(l) 2.38", "Cl2–H(l) 2.67", "Cl2–H(l) 2.84"], "structure_Å": "Al1 0.00 0.00 2.01; Cl2 -2.29 -2.60 2.16; Cl3 0.72 0.06 4.07; Cl4 -1.78 1.39 2.19; Al(s) 0.34 -1.01 -0.24; Al(s) -1.97 -2.81 -0.09; Al(s) -1.95 1.64 -0.34; H(l) -4.52 -1.83 2.53; H(l) -2.80 -5.19 2.56; H(l) -0.50 -4.50 3.26"}}, "notes": ["Some of the clean face's values are from a cell of another width."], "notes_on_the_results": {"doubts": ["AlCl3*, with the layer, moves an atom of the slab by about 0.79 Å, so it doesn't simply lie on the face as that was cut."]}, "run_times": ["a search for a fragment's layers with the learned potential PET-MAD (300 atoms): 11,188 s on 16 vCPUs (AMD EPYC).", "anneals by molecular dynamics, and relaxations with a learned potential, and not DFT (186 atoms): 157 s on one shared H100.", "relaxations with a learned potential, and not DFT (186 atoms): 2 s on one shared H100.", "rev-vdW-DF2 relaxation of a slab in our DFT code, 5 runs (186 atoms): 207 to 376 s each on 16 vCPUs (AMD EPYC, Intel Xeon).", "rev-vdW-DF2 single point on a slab in our DFT code, with a search for lower electronic states, 3 runs (186 to 190 atoms): 115 to 773 s each on 16 vCPUs (AMD EPYC, Intel Xeon).", "a search for a fragment's poses with the learned potential PET-MAD (114 atoms): 880 s on 16 vCPUs (Intel Xeon).", "a search for a step's saddles with the learned potential PET-MAD, 2 runs (114 to 190 atoms): 803 to 2,557 s each on 16 vCPUs (AMD EPYC, Intel Xeon).", "a search for a fragment's poses among spectators with the learned potential PET-MAD (190 atoms): 4,346 s on 16 vCPUs (AMD EPYC).", "rev-vdW-DF2 search for a saddle and its ends in our DFT code, with the learned potential PET-MAD choosing the steps (190 atoms): 1,448 s on 16 vCPUs (AMD EPYC).", "r²SCAN+rVV10 single point on a slab in our DFT code, with a search for lower electronic states, 2 runs (186 to 190 atoms): 242 to 252 s each on 16 vCPUs (AMD EPYC).", "optB88-vdW single point on a slab in our DFT code, with a search for lower electronic states, 2 runs (186 to 190 atoms): 106 to 175 s each on 16 vCPUs (AMD EPYC, Intel Xeon).", "RPBE single point on a slab in our DFT code, with a search for lower electronic states, 2 runs (186 to 190 atoms): 84 to 122 s each on 16 vCPUs (AMD EPYC, Intel Xeon).", "rev-vdW-DF2 force constants of an adsorbate by finite differences in our DFT code (190 atoms): 580 s on 16 vCPUs (AMD EPYC)."]}